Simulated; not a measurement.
{"formula": "Sr2AgCuSe2F2", "space_group": "P-4m2", "property": "band gap", "method": {"name": "HSE06, without phonons or spin–orbit coupling, but for the values that name the coupling", "program": "dft", "known_error": "In our tests on 80 compounds of Cu or Ag, HSE06 missed the measured gap by 0.35 eV on average, and was usually too narrow."}, "structure": {"cell": {"a": 4.11, "c": 9.107}, "sites": [["Ag", "1a", 0, 0, 0], ["Sr", "2g", 0, 0.5, 0.3463], ["Cu", "1b", 0.5, 0.5, 0], ["Se", "2g", 0, 0.5, 0.815], ["F", "1c", 0.5, 0.5, 0.5], ["F", "1d", 0, 0, 0.5]], "relaxed_in": "r²SCAN", "starting_structure": "a calculated one from the Open Quantum Materials Database"}, "values": {"band_gap_eV": 2.19, "gap_type": "direct", "valence_top_at": "Γ", "conduction_bottom_at": "Γ", "least_direct_gap_eV": 2.19, "band_gap_with_spin_orbit_eV": 2.13}, "ground_state": {"method": "r²SCAN", "program": "dft", "energy_above_hull_meV_per_atom": 29, "band_gap_eV": 1.53, "magnetic_order": "none"}, "notes_on_the_results": {"notes": ["The gap with spin–orbit coupling is HSE06's, less the 0.06 eV that the coupling takes from the gap in r²SCAN on this structure."]}, "run_times": {"this_property": ["HSE06 single point (8 atoms, 64 k-points): 14 s on 16 vCPUs (AMD EPYC).", "r²SCAN+SOC single point with band energies (8 atoms, 64 k-points, with a search for the band edges over many further k-points): 26 s on 16 vCPUs (AMD EPYC).", "Together these used 11 vCPU-minutes.", "Of these, the runs added for a study of the band edges with spin–orbit coupling (methods run: r²SCAN+SOC) used 6.9 vCPU-minutes.", "A calculation may also rest on runs that weren't added for it."]}}